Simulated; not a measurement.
{"series": "In on Ta's site in different crystals", "what_changes": "the host, in order of its band gap", "about": "These values are gathered from the members' own records, and the series may have further members that aren't given here. A pair of members is compared in the methods that have both. The methods disagree on it if two put it in opposite orders, each by more than any stated margin, and it's otherwise too close to tell if one is within that margin. Signs are counted likewise. A percentage is null where the mean size is within the margin. Agreement between methods doesn't show that they're right.", "quantities": [{"quantity": "formation energy from the elements at 0 K, with the Fermi level in mid-gap, in eV", "methods_and_checks": ["The guest comes from its element at 0 K, and any atom that it replaces returns to its own, so no compound limits their chemical potentials. The Fermi level is in the middle of HSE06's gap, and each method has its own lowest charge there. The elements have r²SCAN's structures and magnetic orders in each method, but for weak moments and moves worth under 0.05 eV, and any change that r²SCAN found in a larger supercell is added in each. Unless it's noted otherwise, the r²SCAN and rev-vdW-DF2 values are VASP's, shifted by our DFT code's difference from it on single points in r²SCAN. The HSE06 value comes from the same code and supercells as its levels, with no dispersion forces. The rev-vdW-DF2 value comes from single points in VASP on r²SCAN's structures and spins, at each charge within 0.5 eV of the lowest in r²SCAN. HSE06's and rev-vdW-DF2's formation energies haven't been checked against measurements."], "members": [{"member": "Ta3N5 (Cmcm)", "r²SCAN": 5.92, "rev-vdW-DF2": 5.77}, {"member": "SrBi2Ta2O9 (Cmc2_1)", "note": "HSE06's value rests on elemental Ta, and a hybrid is poorly suited to a metal with partly filled d bands.", "r²SCAN": 6.79, "HSE06": 6.96, "rev-vdW-DF2": 6.74}, {"member": "Ta2O5 (C2/c)", "note": "HSE06's value rests on elemental Ta, and a hybrid is poorly suited to a metal with partly filled d bands. In DD-RSH-CAM a state came from a start with a further trapped hole, which r²SCAN wasn't given.", "r²SCAN": 6.28, "HSE06": 6.56, "rev-vdW-DF2": 6.28}, {"member": "LiTaO3 (R3c)", "note": "HSE06's value rests on elemental Ta, and a hybrid is poorly suited to a metal with partly filled d bands.", "r²SCAN": 6.44, "HSE06": 6.71, "rev-vdW-DF2": 6.43}], "agreement": {"margin": 0.1, "all methods": {"on_each_member's_sign": {"agree": 4, "disagree": 0}, "on_each_pair's_order": {"agree": 6, "disagree": 0}}, "rev-vdW-DF2 against r²SCAN": {"on_each_member's_sign": {"agree": 4, "disagree": 0}, "on_each_pair's_order": {"agree": 6, "disagree": 0}, "mean_difference": -0.0525, "mean_absolute_difference_as_percent_of_the_mean_size": 0.8, "mean_absolute_difference_in_changes_between_members_as_percent_of_their_mean_size": 17.7}, "HSE06 against r²SCAN": {"on_each_member's_sign": {"agree": 3, "disagree": 0}, "on_each_pair's_order": {"agree": 3, "disagree": 0}, "mean_difference": 0.24, "mean_absolute_difference_as_percent_of_the_mean_size": 3.7, "mean_absolute_difference_in_changes_between_members_as_percent_of_their_mean_size": 21.6}}}, {"quantity": "the acceptor level, at which it turns negative, in eV above the valence-band top", "methods_and_checks": ["Each member is one guest atom in a supercell at one k-point, corrected for the cell's size, and usually by a larger cell in r²SCAN, which in narrow gaps has four. With VASP its structures were searched for in PBEsol and relaxed in r²SCAN, with rVV10 where that is named. The hybrids HSE06 and DD-RSH-CAM, in our DFT code, start mainly from those and from each other's, and r²SCAN's levels are set against HSE06's band edges, so the three aren't independent. Spin–orbit coupling is left out. Where an element has several sites, members may be on different ones. A value that isn't settled is left out, and the members' own records have further doubts. On 104 measured levels r²SCAN was 14% of the gap off on average, which passed our mark. It missed on 3d metals on a site and in Ge. On 105 measured levels HSE06 was 13% of the gap off on average, which passed our mark. It missed on 3d metals on a site, on interstitials and in Ge. On 98 measured levels DD-RSH-CAM was 16% of the gap off on average, which passed our mark. It missed on 3d metals on a site, on interstitials, in Ge, on single acceptors, on interstitial hydrogen and on 3d metals. The tests of the method as it's run here weren't blind: the calculation, and our rules for which values count, were refined after results on those cases had been seen, though nothing was fitted to them. In earlier blind tests against measurement, all three passed our mark on hydrogen and missed it on single donors, and r²SCAN passed it on 3d metals and missed it on single acceptors. A level in the gap is never negative, so the tally of signs says nothing here."], "members": [{"member": "SrBi2Ta2O9 (Cmc2_1)", "note": "It is (0/−2) in HSE06. It isn't settled in r²SCAN and DD-RSH-CAM.", "HSE06": 0.84}, {"member": "Ta2O5 (C2/c)", "note": "It isn't settled in r²SCAN. In DD-RSH-CAM a state came from a start with a further trapped hole, which r²SCAN wasn't given.", "HSE06": 0.92, "DD-RSH-CAM": 1.49}, {"member": "LiTaO3 (R3c)", "note": "It is (+2/−1) in r²SCAN and DD-RSH-CAM. It is (+2/−2) in HSE06. It rests on a trapped carrier's orbital in r²SCAN.", "r²SCAN": 1.12, "HSE06": 1.34, "DD-RSH-CAM": 2.13}], "agreement": {"margin": 0.05, "all methods": {"on_each_member's_sign": {"agree": 2, "disagree": 0}, "on_each_pair's_order": {"agree": 1, "disagree": 0}}, "DD-RSH-CAM against HSE06": {"on_each_member's_sign": {"agree": 2, "disagree": 0}, "on_each_pair's_order": {"agree": 1, "disagree": 0}, "mean_difference": 0.68, "mean_absolute_difference_as_percent_of_the_mean_size": 60.2, "mean_absolute_difference_in_changes_between_members_as_percent_of_their_mean_size": 52.4}}}]}